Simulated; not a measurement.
{"formula": "PaBr3", "space_group": "P-1", "property": "effective masses", "method": {"name": "r²SCAN+rVV10 without spin–orbit coupling or phonons, as the bare bands' conductivity masses, averaged over each edge's carriers at 300 K", "program": "The DFT code and BoltzTraP2 26.3.1"}, "notes": ["A carrier's mass is the harmonic mean over directions.", "The distance to the next band is the least at one k-point, among the states within 0.1 eV of the edge.", "A density-of-states mass is that of one band with both spins which would hold as many carriers.", "The moments are held in their order, which a real crystal may have lost at 300 K. Another order, even of nearly the same energy, can halve or double a heavy mass.", "Values are capped at 50 mₑ. A heavier mass is only rough, and the interpolation's noise can make it far too light.", "In reality an actinide's 5f bands are much changed by spin–orbit coupling and by correlation, which are left out, so the figures for any edge that is made of them are only a rough guide.", "Coordinates of k are in the reciprocal axes of the conventional cell.", "The remaining notes are on the crystal's structure and ground state.", "Few compounds of Pa have been made, so a missing competing phase is likelier than usual.", "A partly filled 5f shell has several states in r²SCAN, and a calculation can end in one that is up to 0.1 eV per atom above the lowest, with another gap and another ranking of the magnetic orders. An order of the 5f electrons can distort a crystal far more here than it really does: in our tests it strained a cubic one by 3.5%.", "r²SCAN puts the filled 5f levels of protactinium too high and the empty ones too low, so the real gap may be much wider than r²SCAN's, as it was by 1.5 to 2 eV in our tests of three dioxides.", "With spin–orbit coupling a gap in r²SCAN+rVV10 is usually too narrow, so it needn't be nearer the real one than the gap without.", "r²SCAN+rVV10 can choose the wrong magnetic order, or give one to a crystal that really has none."], "caution": "Some of these results are doubtful; see the notes after them.", "values": {"electron_mass_mₑ": 3.2, "electron_masses_by_direction_mₑ": {"at 27° from the normal to the ac plane": 2.2, "at 15° from [1−1−1]": 3.5, "at 23° from [101]": 5.2}, "electron_mass_within_layers_mₑ": 2.9, "electron_density_of_states_mass_mₑ": 1.6, "effective_density_of_conduction_states_at_300_K_per_cm3": 4.9e+19, "conduction_bottom_at": "zone-boundary point k = (0, 0.5, −0.5)", "distance_to_the_next_conduction_band_of_its_spin_eV": 0.14, "distance_to_the_conduction_bottom_of_the_other_spin_eV": 0.58, "hole_mass_mₑ": 4.1, "hole_masses_by_direction_mₑ": {"along a": 1.4, "at 22° from the normal to the ac plane": "over 50", "at 5° from the normal to the ab plane": "over 50"}, "hole_mass_within_layers_mₑ": 2.8, "hole_density_of_states_mass_mₑ": 7.3, "effective_density_of_valence_states_at_300_K_per_cm3": 4.9e+20, "valence_top_at": "Γ", "distance_to_the_next_valence_band_of_its_spin_eV": 0.21, "distance_to_the_valence_top_of_the_other_spin_eV": "over 3"}, "structure": {"cell": {"a": 6.695, "b": 6.96, "c": 7.063, "alpha": 100.45, "beta": 98.84, "gamma": 118.73}, "sites": [["Pa", "2i", 0.1814, 0.3622, 0.0015], ["Br", "2i", 0.0842, 0.9212, 0.7625], ["Br", "2i", 0.2633, 0.7683, 0.2706], ["Br", "2i", 0.4102, 0.5856, 0.7299]], "relaxed_in": "r²SCAN+rVV10", "starting_structure": "a calculated one from the Open Quantum Materials Database"}, "ground_state": {"method": "r²SCAN+rVV10", "program": "dft", "energy_above_hull_meV_per_atom": 84, "magnetic_order": "ferromagnetic", "kind_of_order_is_decided_in_this_method": false}, "notes_on_the_results": {"notes": ["Holes, whose edge lies at Γ: 1.39 mₑ along a, 140 at 22° from the normal to the ac plane and 390 at 5° from the normal to the ab plane, with a harmonic mean of 4.11. Within the layers the mass runs from 1.39 mₑ along a to 150 at 17° from the normal to the ac plane, with a harmonic mean of 2.75, or 2.70 with the heavier counted as 50. Their density-of-states mass, that of one band with both spins which would hold as many carriers as all their valleys do, is 7.27 mₑ. At the edge's own wavevector, the next band of its spin lies 0.29 eV lower. Among the states within 0.1 eV of the edge, that vertical distance falls to about 0.21 eV. The other spin's edge lies about 3.33 eV lower.", "HSE06 puts the valence top at zone-boundary point k = (0, 0, 0.5), so the holes' masses may differ from these.", "The gap of these bands, 0.36 eV, is well under HSE06's, 0.99, so their edges may be other states than the real ones, or have other shapes.", "The remaining notes are on the crystal's structure and ground state.", "The crystal's relaxation began in space group C2/m with 8 atoms in the primitive cell, and didn't keep that symmetry.", "The crystal lies 84 meV per atom above another structure of this formula, one built by analogy with a form of NpBr₃, in space group Cmcm.", "The ground state's moments on protactinium are the spins alone, without the orbital moments that spin–orbit coupling brings. The real moments on protactinium, and their order, may be quite different, or they may vanish.", "The magnetic order is undecided, since an order that lay near or below parallel spins in rougher runs has no final run on this structure."], "on_the_method": {"known_error": "We have no test on magnets or on bands as narrow as its electrons' and holes', whose masses depend strongly on the functional, and whose real carriers often hop as small polarons."}}, "run_times": {"this_property": ["r²SCAN+rVV10 single point with band energies, 5 runs (8 atoms, 180 k-points, spin-polarised): from 24 s (bands at 106 k-points) to 66 s (bands at 298 k-points) on 16 vCPUs, summing to 2.9 min.", "BoltzTraP2, band interpolation and Boltzmann transport (8 atoms, 7 bands, 629 irreducible k-points): 10 s on 4 vCPUs (Intel Xeon).", "Together these used 46 vCPU-minutes."]}}